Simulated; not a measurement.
{"formula": "Pd12PtSn3", "space_group": "P4/mmm", "property": "optical response and colour of a metal", "method": {"name": "r²SCAN", "program": "dft", "known_error": "In our tests on 21 metals, its reflectance near 633 nm missed the measured one by 4 percentage points in the median, but by 19 to 28 in copper, TiN and AuAl₂, and in an earlier test by 38 in VN."}, "notes": ["The spectrum is that of independent particles, without local fields or spin–orbit coupling. The free electrons' damping isn't calculated, but taken as 0.1 eV. The transitions between bands are smeared by 0.1 eV, and their lifetimes, which would smooth peaks and dips, are left out.", "A reflectance is a flat surface's at normal incidence, and the colour is that of its mirror reflection in daylight. They and ε are means over polarisations. The film is free-standing and has that mean ε, and the sunlight is AM1.5G. The sphere is far smaller than the wavelength, and a value for a range is a mean over photon energy.", "The lowest plasmon is taken as the first energy at which ε₁ rises through zero with an ε₂ under 2, or under 5 if that zero is sharp."], "values": {"unscreened_plasma_energy_of_free_electrons_eV": 2.58, "least_unscreened_plasma_energy_over_polarisations_eV": 2.14, "polarisation_of_plasmon_and_onset": "across c", "lowest_plasmon_eV": null, "interband_onset_eV": null, "reflectance_percent": {"450 nm": 61, "550 nm": 63, "633 nm": 63, "650 nm": 64}, "permittivity_at_633_nm": {"ε1": -7.5, "ε2": 24}, "interband_ε2": {"0.5 eV": 105, "0.75 eV": 64, "1 eV": 54, "1.25 eV": 47, "1.5 eV": 36, "2 eV": 24, "3 eV": 12, "5 eV": 6.0}, "plasmonic_quality_−ε1/ε2_at_633_nm": 0.31, "colour_CIELAB": {"L*": 83, "a*": -1, "b*": 2, "C*": 2}, "sunlight_absorbed_by_an_opaque_piece_percent": 34, "daylight_through_a_10_nm_film_percent": 19, "width_of_hyperbolic_range_eV": 0.0, "absorption_of_a_small_sphere_in_water_um2_per_um3": {"400 to 700 nm": 15, "700 to 1350 nm": 3.6}, "mean_interband_ε2_from_800_to_2500_nm": 58}, "structure": {"cell": {"a": 3.996, "c": 15.78}, "sites": [["Pd", "1a", 0, 0, 0], ["Pd", "1b", 0, 0, 0.5], ["Pd", "2g", 0, 0, 0.2471], ["Pd", "4i", 0, 0.5, 0.123], ["Pd", "4i", 0, 0.5, 0.3728], ["Pt", "1c", 0.5, 0.5, 0], ["Sn", "1d", 0.5, 0.5, 0.5], ["Sn", "2h", 0.5, 0.5, 0.2456]], "relaxed_in": "r²SCAN", "starting_structure": "a calculated one from the Alexandria database"}, "ground_state": {"method": "r²SCAN", "program": "dft", "energy_above_hull_meV_per_atom": 18, "magnetic_order": "none"}, "notes_on_the_results": {"notes": ["The free electrons' plasma energy is 2.58 eV (2.8 across c and 2.1 along c). The plasmon is given for light polarised across c, where the crystal conducts best. That polarisation's ε₁ first rises through zero at 7.66 eV, but with an ε₂ of 3.2 that is too damped to count as a plasmon. With such a loss a zero counts only if its width is under a fifth of its energy, and this one's width is 5.45 eV. That polarisation has no plasmon up to 24 eV.", "For light polarised across c, the ε₂ of the transitions between bands is already over 1 at 0.3 eV, the lowest energy that is looked at, so no onset is given.", "The absorption of a small sphere of it in water has no strong, clear peak between 0.5 and 5 eV, but rises to 74 μm² per μm³ by 5 eV. The sphere's plasmon needs ε₁ near −3.5 and a small ε₂.", "From 0.3 eV, the lowest energy that is looked at, to 1.12 eV, ε₁ is negative for one polarisation and positive for another, and that is the widest of several such stretches. But to count as hyperbolic it has to be larger in size than ε₂ in both, and no such range is 0.05 eV wide. Within that stretch it comes nearest at 0.72 eV, where ε is −16 + 70i across c and 14 + 64i along c."]}, "run_times": {"this_property": ["r²SCAN single point with independent-particle optics (16 atoms, 256 k-points, 128-point k-mesh for the optics, 281 bands, k·p interpolation between the k-points): 4.2 min on 4 vCPUs (Intel Xeon)."]}}